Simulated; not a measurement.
{"formula": "Ca2Y2Pt3", "space_group": "R-3m", "property": "electric field gradients and quadrupole couplings", "method": {"name": "r²SCAN", "program": "dft", "known_error": "These runs use's own PAW data, which differ from the ground state's."}, "notes": ["The gradients are for atoms at rest. Vzz is the tensor's principal value of largest size. A coupling is the size of eQVzz/h, for the isotope's tabulated quadrupole moment Q (Stone, IAEA, INDC(NDS)-0833, 2021). A site's number counts its element's sites in the structure's order.", "Spin–orbit coupling is left out, which can move the gradients at and beside Pt. In our tests it moved some heavy elements' by next to nothing, and Bi's in Bi₂Se₃ by over half."], "caution": "Some of these results are doubtful; see the notes after them.", "structure": {"cell": {"a": 4.862, "c": 24.273}, "sites": [["Ca", "6c", 0, 0, 0.1268], ["Y", "6c", 0, 0, 0.3765], ["Pt", "3a", 0, 0, 0], ["Pt", "6c", 0, 0, 0.2555]], "relaxed_in": "r²SCAN", "starting_structure": "a calculated one from the Alexandria database"}, "values": {"sites": {"Ca": {"Vzz_1e21_V_per_m2": -1.91, "asymmetry": 0.0, "isotope": "43Ca", "quadrupole_coupling_size_MHz": 1.88, "highest_NQR_line_MHz": 0.403}, "Y": {"Vzz_1e21_V_per_m2": 5.61, "asymmetry": 0.0}, "Pt1": {"Vzz_1e21_V_per_m2": -1.23, "asymmetry": 0.0, "Vzz_axis": "along c (towards a neighbouring Ca)"}, "Pt2": {"Vzz_1e21_V_per_m2": -3.37, "asymmetry": 0.0, "Vzz_axis": "along c (along its bonds to Ca and Y)"}}}, "ground_state": {"method": "r²SCAN", "program": "dft", "energy_above_hull_meV_per_atom": 50, "magnetic_order": "none"}, "notes_on_the_results": {"notes": ["At Pt1, a coarser mesh of k-points changes the gradient by 7%.", "By Löwdin's projections in the DFT code, Pt1's d orbitals hold 9.06 electrons, and dxy + dx²−y² − (dxz + dyz)/2 − dz² is −0.04, with z along the axis of Vzz; Pt2's d orbitals hold 9.10 electrons, and dxy + dx²−y² − (dxz + dyz)/2 − dz² is −0.01, with z along the axis of Vzz. These counts move charge from anions to cations, so they compare only between sites with like neighbours, and to about 0.03 electron. A positive imbalance makes Vzz more positive, but uneven p orbitals, which aren't counted, often outweigh it.", "The gradient at Pt1 and Pt2 is what is left of large parts that cancel.", "At Ca and Y, a coarser mesh of k-points may change the gradient by up to a quarter, or by 0.04 × 10²¹ V/m² where it is small.", "We haven't compared a gradient at Pt1 and Pt2 with measurement, so the known error doesn't cover it."]}, "run_times": {"this_property": ["r²SCAN single point with electric field gradients (7 atoms, 2,916 k-points): 94 s on 4 vCPUs (Intel Xeon).", "r²SCAN single point with electric field gradients on a coarser k-mesh as a check (7 atoms, 1,323 k-points): 37 s on 4 vCPUs (Intel Xeon).", "r²SCAN single point (7 atoms, 500 k-points): 16 s on 4 vCPUs (AMD EPYC).", "Together these used 9.8 vCPU-minutes."]}}